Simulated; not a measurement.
{"formula": "Mn5Si2", "space_group": "P4_12_12", "property": "magnetic moments under pressure", "method": {"name": "r²SCAN, from cells of slightly less and more volume with the shape and atoms relaxed, at 0 K", "program": "dft", "known_error": "In our tests of r²SCAN on three strongly magnetic metals, the net moment's fall with pressure was within 12% of the measured one in two of them, but three times too small in YFe₂, and in 29 crystals whose d ln m/d ln V was 1 or more, another meta-GGA found no magnetic order in half, and typically differed by a factor of two in the rest."}, "notes": ["r²SCAN can give V, Cr or Mn moments that are too large, or that the real metal lacks, and may then make it far too soft. In one test, on ten metals in which a third or more of the atoms were of those elements and had at least 1 μB, three bulk moduli were 24 to 43% below the measured ones, and the rest within 18%.", "The remaining notes are on the crystal's structure and ground state.", "r²SCAN can give a metal moments that are too large, or that the real one lacks, and can choose the wrong order.", "r²SCAN's large moments on Mn made several metals' volumes over 5% too large in our tests."], "caution": "The crystal's structure or ground state is in some doubt; see the notes after the results.", "structure": {"cell": {"a": 8.961, "c": 8.917}, "sites": [["Mn", "4a", 0.05, 0.05, 0], ["Mn", "4a", 0.3569, 0.3569, 0], ["Mn", "8b", 0.0112, 0.6008, 0.829], ["Mn", "8b", 0.0468, 0.1256, 0.2873], ["Mn", "8b", 0.0783, 0.315, 0.8334], ["Mn", "8b", 0.1766, 0.7752, 0.601], ["Si", "8b", 0.029, 0.2306, 0.542], ["Si", "8b", 0.1069, 0.3076, 0.1066]], "relaxed_in": "r²SCAN", "starting_structure": "a measured one from the Crystallography Open Database"}, "values": {"log_moment_slope_with_log_volume": 1.55, "hydrostatic_bulk_modulus_GPa": 91.6}, "ground_state": {"method": "r²SCAN", "program": "dft", "energy_above_hull_meV_per_atom": 74, "magnetic_order": "ferrimagnetic", "kind_of_order_is_decided_in_this_method": false}, "notes_on_the_results": {"notes": ["With 2% less and more volume (steps of 0.02 in ln V), and the shape and atoms relaxed, in the same magnetic order, the pressure changes by +1.96 and −1.70 GPa, which is a bulk modulus of 91.6 GPa. Each 1% of volume changes a by 0.33% and c by 0.34%.", "The integral of the spin density's size, which is 2.26 μB per atom, changes by −3.07% when squeezed and by +3.11% when stretched, so d ln m/d ln V is 1.55. The net moment changes by +0.098 and −0.128 μB per formula unit.", "The remaining notes are on the crystal's structure and ground state.", "The magnetic order is undecided, since the lowest states are too close to rank with confidence.", "A non-collinear magnetic order, of which none was calculated, is likely to be lower.", "In its magnetic order, a distortion shifts atoms by up to 0.06 Å, which is averaged out in the structure that is given."]}, "run_times": {"this_property": ["r²SCAN relaxation in a fixed cell, 5 runs (56 atoms, 128 k-points, spin-polarised): from 7.6 min (4 steps) to 14 min (5 steps) on 16 vCPUs (AMD EPYC), summing to 49 min."]}}